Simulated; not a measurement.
{"formula": "SrAu11Ge", "space_group": "C2/m", "property": "Mössbauer parameters", "of": {"nucleus": "197Au"}, "method": {"name": "r²SCAN", "program": "dft", "known_error": "Those of linear gold(I) were 11 to 38% too small, and those of square-planar gold(III) up to 1.9 mm/s off, most of all where the measured one is near zero."}, "notes": ["Spin–orbit coupling is left out, which can move the gradients at and beside Au. In our tests it moved some heavy elements' by next to nothing, and Bi's in Bi₂Se₃ by over half."], "values": {"sites": {"Au1": {"isomer_shift_mm_per_s": null, "quadrupole_splitting_mm_per_s": -1.73, "Vzz_1e21_V_per_m2": -15.7, "asymmetry": 0.45, "Vzz_axis": "along b"}, "Au2": {"isomer_shift_mm_per_s": null, "quadrupole_splitting_mm_per_s": 2.27, "Vzz_1e21_V_per_m2": 19.8, "asymmetry": 0.71, "Vzz_axis": "at 65° to its shortest bond (to Au)"}, "Au3": {"isomer_shift_mm_per_s": null, "quadrupole_splitting_mm_per_s": -1.61, "Vzz_1e21_V_per_m2": -15.1, "asymmetry": 0.19, "Vzz_axis": "at 33° to its shortest bond (to Ge)"}, "Au4": {"isomer_shift_mm_per_s": null, "quadrupole_splitting_mm_per_s": -1.4, "Vzz_1e21_V_per_m2": -12.5, "asymmetry": 0.58, "Vzz_axis": "at 26° to its shortest bond (to Au)"}}}, "structure": {"cell": {"a": 5.502, "b": 13.242, "c": 7.147, "beta": 104.87}, "sites": [["Sr", "2a", 0, 0, 0], ["Au", "2c", 0, 0, 0.5], ["Au", "4e", 0.25, 0.25, 0], ["Au", "8j", 0.0677, 0.3933, 0.2207], ["Au", "8j", 0.1224, 0.1829, 0.3474], ["Ge", "2d", 0, 0.5, 0.5]], "relaxed_in": "r²SCAN", "starting_structure": "a calculated one from the Alexandria database"}, "ground_state": {"method": "r²SCAN", "program": "dft", "energy_above_hull_meV_per_atom": 36, "magnetic_order": "none"}, "notes_on_the_results": {"notes": ["The parameters are for atoms at rest. Velocities are for the γ ray of 77.3 keV. The splitting has the sign of eQVzz, for the ground level's tabulated quadrupole moment Q of +547 mb (Stone, IAEA, INDC(NDS)-0833, 2021). A site's number counts its element's sites in the structure's order.", "At Au1 the isomer shift comes out as +0.81 mm/s.", "At Au2 the isomer shift comes out as +0.27 mm/s.", "At Au3 the isomer shift comes out as +1.01 mm/s.", "At Au4 the isomer shift comes out as +0.11 mm/s.", "By Löwdin's projections in the DFT code, Au1's d orbitals hold 9.70 electrons, and dxy + dx²−y² − (dxz + dyz)/2 − dz² is −0.01, with z along the axis of Vzz; Au2's d orbitals hold 9.73 electrons, and dxy + dx²−y² − (dxz + dyz)/2 − dz² is −0.01, with z along the axis of Vzz; Au3's d orbitals hold 9.71 electrons, and dxy + dx²−y² − (dxz + dyz)/2 − dz² is +0.06, with z along the axis of Vzz. These counts move charge from anions to cations, so they compare only between sites with like neighbours, and to about 0.03 electron. A positive imbalance makes Vzz more positive, but uneven p orbitals, which aren't counted, often outweigh it.", "The isomer shift is against a source in Pt, from the density at the nucleus by a straight line that is fitted to the measured shifts of 12 sites. It misses those by nearly a fifth of their range, so the shift isn't given as a value."]}, "run_times": {"this_property": ["r²SCAN single point with electric field gradients (13 atoms, 756 k-points): 68 s on 16 vCPUs (Intel Xeon).", "r²SCAN single point with electric field gradients on a coarser k-mesh as a check (13 atoms, 375 k-points): 56 s on 4 vCPUs (Intel Xeon).", "r²SCAN single point (13 atoms, 420 k-points): 22 s on 16 vCPUs (AMD EPYC).", "Together these used 28 vCPU-minutes."]}}